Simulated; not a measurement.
{"formula": "Ti3Ni7As4", "space_group": "C2/m", "property": "optical response and colour of a metal", "method": {"name": "r²SCAN", "program": "dft", "known_error": "In our tests on 21 metals, its reflectance near 633 nm missed the measured one by 4 percentage points in the median, but by 19 to 28 in copper, TiN and AuAl₂, and in an earlier test by 38 in VN."}, "notes": ["The spectrum is that of independent particles, without local fields or spin–orbit coupling. The free electrons' damping isn't calculated, but taken as 0.1 eV. The transitions between bands are smeared by 0.1 eV, and their lifetimes, which would smooth peaks and dips, are left out.", "A reflectance is a flat surface's at normal incidence, and the colour is that of its mirror reflection in daylight. They and ε are means over polarisations. The film is free-standing and has that mean ε, and the sunlight is AM1.5G. The sphere is far smaller than the wavelength, and a value for a range is a mean over photon energy.", "The lowest plasmon is taken as the first energy at which ε₁ rises through zero with an ε₂ under 2, or under 5 if that zero is sharp. The strongest peak of energy loss can lie far higher. Over 8 eV ε₁ often grazes zero, so the plasmon can be many eV wide, and another zero could have counted. Its energy hasn't been tested against measurement."], "structure": {"cell": {"a": 13.829, "b": 3.698, "c": 8.619, "beta": 124.81}, "sites": [["Ti", "2a", 0, 0, 0], ["Ti", "4i", 0.3226, 0, 0.3295], ["Ni", "2c", 0, 0, 0.5], ["Ni", "4i", 0.1672, 0, 0.4363], ["Ni", "4i", 0.3119, 0, 0.9838], ["Ni", "4i", 0.4839, 0, 0.6862], ["As", "4i", 0.1073, 0, 0.8232], ["As", "4i", 0.3416, 0, 0.7492]], "relaxed_in": "r²SCAN", "starting_structure": "a guess, made by putting other elements into another crystal's structure, and relaxing or resizing it with learned potentials"}, "values": {"unscreened_plasma_energy_of_free_electrons_eV": 2.04, "least_unscreened_plasma_energy_over_polarisations_eV": 1.82, "polarisation_of_plasmon_and_onset": "in the direction in which the crystal conducts best", "lowest_plasmon_eV": 19.73, "interband_onset_eV": null, "reflectance_percent": {"450 nm": 52, "550 nm": 54, "633 nm": 55, "650 nm": 55}, "permittivity_at_633_nm": {"ε1": 2.8, "ε2": 25}, "interband_ε2": {"0.5 eV": 55, "0.75 eV": 43, "1 eV": 34, "1.25 eV": 29, "1.5 eV": 27, "2 eV": 24, "3 eV": 15, "5 eV": 7.9}, "colour_CIELAB": {"L*": 78, "a*": 0, "b*": 2, "C*": 2}, "sunlight_absorbed_by_an_opaque_piece_percent": 44, "daylight_through_a_10_nm_film_percent": 20, "width_of_hyperbolic_range_eV": 0.0, "absorption_of_a_small_sphere_in_water_um2_per_um3": {"400 to 700 nm": 13, "700 to 1350 nm": 4.3}, "mean_interband_ε2_from_800_to_2500_nm": 36}, "ground_state": {"method": "r²SCAN", "program": "dft", "energy_above_hull_meV_per_atom": 12, "magnetic_order": "none"}, "notes_on_the_results": {"notes": ["The free electrons' plasma energy is 2.04 eV (2.3 at 22° from c, 2.0 along b and 1.8 at 57° from a). The plasmon is given for light polarised in the direction in which the crystal conducts best. That polarisation's ε₁ first rises through zero at 0.69 eV, but with an ε₂ of 48 that is too damped to count as a plasmon. The lowest zero that is sharp, or has little loss, is the plasmon at 19.73 eV.", "For light polarised in the direction in which the crystal conducts best, the ε₂ of the transitions between bands is already over 1 at 0.3 eV, the lowest energy that is looked at, so no onset is given. A clear window, in which it stays under 1 just above the plasmon, is looked for only where the plasmon lies under 5 eV.", "At 633 nm, depending on the polarisation, the reflectance runs from 52 to 60%, a contrast of 9 points by the unrounded values.", "The absorption of a small sphere of it in water has no strong, clear peak between 0.5 and 5 eV, but rises to 50 μm² per μm³ by 5 eV. The sphere's plasmon needs ε₁ near −3.5 and a small ε₂.", "From 1.98 eV to 3.21 eV, ε₁ is negative for one polarisation and positive for another, and that is the widest of several such stretches. But to count as hyperbolic it has to be larger in size than ε₂ in both, and no such range is 0.05 eV wide. Within that stretch it comes nearest at 2.33 eV, where ε is −3.3 + 21i at 57° from a and 3.2 + 20i at 22° from c."]}, "run_times": {"this_property": ["r²SCAN single point with independent-particle optics (14 atoms, 375 k-points, 220 bands, k·p interpolation between the k-points): 2.9 min on 16 vCPUs (Intel Xeon)."]}}